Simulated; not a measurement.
{"formula": "Y2NiAuC", "space_group": "P4/mmm", "property": "optical response and colour of a metal", "method": {"name": "r²SCAN", "program": "dft", "known_error": "In our tests on 21 metals, its reflectance near 633 nm missed the measured one by 4 percentage points in the median, but by 19 to 28 in copper, TiN and AuAl₂, and in an earlier test by 38 in VN."}, "notes": ["The spectrum is that of independent particles, without local fields or spin–orbit coupling. The free electrons' damping isn't calculated, but taken as 0.1 eV. The transitions between bands are smeared by 0.1 eV, and their lifetimes, which would smooth peaks and dips, are left out.", "A reflectance is a flat surface's at normal incidence, and the colour is that of its mirror reflection in daylight. They and ε are means over polarisations. The film is free-standing and has that mean ε, and the sunlight is AM1.5G. The sphere is far smaller than the wavelength, and a value for a range is a mean over photon energy. The dip is the lowest clear local minimum from 390 to 750 nm, and its place is only rough.", "r²SCAN puts the filled d bands of Au too high, so any transitions from them begin too low, in a true metal by some tenths of an eV.", "The lowest plasmon is taken as the first energy at which ε₁ rises through zero with an ε₂ under 2, or under 5 if that zero is sharp. The strongest peak of energy loss can lie far higher. Over 8 eV ε₁ often grazes zero, so the plasmon can be many eV wide, and another zero could have counted. Its energy hasn't been tested against measurement."], "structure": {"cell": {"a": 4.995, "c": 3.651}, "sites": [["Y", "2e", 0, 0.5, 0.5], ["Ni", "1a", 0, 0, 0], ["Au", "1c", 0.5, 0.5, 0], ["C", "1b", 0, 0, 0.5]], "relaxed_in": "r²SCAN", "starting_structure": "a calculated one from the Alexandria database"}, "values": {"unscreened_plasma_energy_of_free_electrons_eV": 4.6, "least_unscreened_plasma_energy_over_polarisations_eV": 3.98, "polarisation_of_plasmon_and_onset": "along c", "lowest_plasmon_eV": 12.78, "interband_onset_eV": null, "reflectance_percent": {"450 nm": 50, "550 nm": 44, "633 nm": 50, "650 nm": 51}, "permittivity_at_633_nm": {"ε1": -1.6, "ε2": 13}, "dip_in_reflectance": {"wavelength_nm": 520, "reflectance_percent": 43}, "interband_ε2": {"0.5 eV": 36, "0.75 eV": 25, "1 eV": 20, "1.25 eV": 16, "1.5 eV": 15, "2 eV": 12, "3 eV": 8.3, "5 eV": 5.3}, "plasmonic_quality_−ε1/ε2_at_633_nm": 0.13, "colour_CIELAB": {"L*": 73, "a*": 6, "b*": -4, "C*": 7}, "sunlight_absorbed_by_an_opaque_piece_percent": 45, "daylight_through_a_10_nm_film_percent": 36, "width_of_hyperbolic_range_eV": 0.0, "absorption_of_a_small_sphere_in_water_um2_per_um3": {"400 to 700 nm": 22, "700 to 1350 nm": 7.6}, "mean_interband_ε2_from_800_to_2500_nm": 21}, "ground_state": {"method": "r²SCAN", "program": "dft", "energy_above_hull_meV_per_atom": 42, "magnetic_order": "none"}, "notes_on_the_results": {"notes": ["The free electrons' plasma energy is 4.60 eV (4.0 across c and 5.6 along c). The plasmon is given for light polarised along c, where the crystal conducts best. That polarisation's ε₁ first rises through zero at 3.69 eV, but with an ε₂ of 4.8 that is too damped to count as a plasmon. With such a loss a zero counts only if its width is under a fifth of its energy, and this one's width is 1.84 eV. The lowest zero that is sharp, or has little loss, is the plasmon at 12.78 eV.", "Up to 8 eV, the mean ε₂ of the transitions between bands has a local peak of 7.0 at 5.4 eV. For light polarised along c, the ε₂ of the transitions between bands is already over 1 at 0.3 eV, the lowest energy that is looked at, so no onset is given. A clear window, in which it stays under 1 just above the plasmon, is looked for only where the plasmon lies under 5 eV.", "At 633 nm, by axis, ε is 0.45 + 13i across c and −5.8 + 12i along c. Depending on the polarisation, it reflects 46% across c and 57% along c, a contrast of 12 points by the unrounded values.", "Between 0.5 and 5 eV, a small sphere of it in water absorbs with its most prominent peak at 3.35 eV, where its cross-section for each volume is 54 μm² per μm³ and ε is −2.3 + 4.5i for the polarisation that absorbs most. The sphere's plasmon needs ε₁ near −3.5 and a small ε₂.", "From 1.28 eV to 3.12 eV, ε₁ is negative for one polarisation and positive for another, and that is the widest of several such stretches. But to count as hyperbolic it has to be larger in size than ε₂ in both, and no such range is 0.05 eV wide. Within that stretch it comes nearest at 2.50 eV, where ε is 3.0 + 11i across c and −4.1 + 15i along c."]}, "run_times": {"this_property": ["r²SCAN single point with independent-particle optics (5 atoms, 648 k-points, 324-point k-mesh for the optics, 76 bands, k·p interpolation between the k-points): 36 s on 4 vCPUs (AMD EPYC)."]}}